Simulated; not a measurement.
{"formula": "Ca2Nb2O7", "space_group": "Fd-3m", "property": "lattice thermal conductivity", "of": {"temperature_K": 300}, "method": {"name": "harmonic phonons by finite displacements in r²SCAN", "program": "Our DFT code for the forces and phonopy 4.13 for the interpolation, with our own scripts for the force constants and sums", "known_error": "In our tests of r²SCAN, 11 of 136 crystals with a measured structure had an imaginary mode, and in 7 crystals whose lowest mode was at 20i to 73i cm⁻¹, VASP's lay within 9 cm⁻¹ of it."}, "notes": ["The remaining notes are on the crystal's structure and ground state.", "A real form can lie above another if it is made at high pressure or temperature. DFT can also misrank two forms, as r²SCAN puts rutile above anatase, and hcp Co above bcc.", "The gap in r²SCAN is typically 20 to 30% too narrow, by our tests."], "caution": "Some of these results are doubtful; see the notes after them.", "values": {"conductivity_W_per_m_K": null}, "structure": {"origin_choice": 2, "cell": {"a": 10.435}, "sites": [["Ca", "16c", 0, 0, 0], ["Nb", "16d", 0.5, 0.5, 0.5], ["O", "8a", 0.125, 0.125, 0.125], ["O", "48f", 0.4325, 0.125, 0.125]], "relaxed_in": "r²SCAN", "starting_structure": "a calculated one from the Materials Project"}, "ground_state": {"method": "r²SCAN", "program": "our DFT code", "energy_above_hull_meV_per_atom": 40, "magnetic_order": "none"}, "notes_on_the_results": {"notes": ["No conductivity was calculated, since the Boltzmann equation needs every phonon to be real.", "There are imaginary modes at 3 of the 3 wavevectors that were calculated. The lowest calculated mode is 75i cm⁻¹ at Γ. It has 58% of its kinetic energy on Nb and 36% on O. So the crystal would distort at 0 K, unless zero-point motion prevents it. Heat can make such a structure stable, which harmonic phonons can't show.", "The remaining notes are on the crystal's structure and ground state.", "The crystal lies 40 meV per atom above another structure of this formula, in space group Pna2_1."]}, "run_times": {"this_property": ["Our DFT code, r²SCAN single point (22 atoms, 128 k-points): 13 s on 4 vCPUs (AMD EPYC).", "Our DFT code, r²SCAN single point, 19 runs: from 17 s (22 atoms, 128 k-points) to 53 s (44 atoms, 64 k-points) on 16 vCPUs (AMD EPYC), summing to 11 min.", "Our DFT code, r²SCAN DFPT permittivity and Born charges with their ground state (22 atoms, 4×4×4 k-mesh, further k-points of its own for the field's response): 13 s on 16 vCPUs (AMD EPYC).", "phonopy, phonon spectrum and thermal properties from given force constants (22 atoms): 4 s on 4 vCPUs (AMD EPYC).", "phonopy, phonon density of states from given force constants (22 atoms): 2 s on 4 vCPUs (AMD EPYC).", "Together these used 3.1 vCPU-hours."]}}